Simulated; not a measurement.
{"formula": "LaTaS4", "space_group": "I4_1/amd", "property": "lattice thermal conductivity", "of": {"temperature_K": 300}, "method": {"name": "harmonic phonons by finite displacements in r²SCAN+rVV10", "program": "Our DFT code for the forces and phonopy 4.13 for the interpolation, with our own scripts for the force constants and sums", "known_error": "In our tests of r²SCAN, 11 of 136 crystals with a measured structure had an imaginary mode, and in 7 crystals whose lowest mode was at 20i to 73i cm⁻¹, VASP's lay within 9 cm⁻¹ of it."}, "notes": ["The values leave out spin–orbit coupling.", "The remaining notes are on the crystal's structure and ground state.", "The gap in r²SCAN+rVV10 is typically 20 to 30% too narrow, by our tests."], "caution": "Some of these results are doubtful; see the notes after them.", "structure": {"origin_choice": 2, "cell": {"a": 9.308, "c": 7.774}, "sites": [["La", "4a", 0, 0.75, 0.125], ["Ta", "4b", 0, 0.25, 0.375], ["S", "16h", 0, 0.0616, 0.1924]], "relaxed_in": "r²SCAN+rVV10", "starting_structure": "a calculated one from the Alexandria database"}, "values": {"conductivity_W_per_m_K": null}, "ground_state": {"method": "r²SCAN+rVV10", "program": "our DFT code", "energy_above_hull_meV_per_atom": 68, "magnetic_order": "none"}, "notes_on_the_results": {"notes": ["No conductivity was calculated, since the Boltzmann equation needs every phonon to be real.", "There are imaginary modes at 2 of the 4 wavevectors that were calculated. The lowest calculated mode is 45i cm⁻¹ at Γ. It has 100% of its kinetic energy on S, and moves the atoms mostly perpendicular to c. S moves furthest. So the crystal would distort at 0 K, unless zero-point motion prevents it. Heat can make such a structure stable, which harmonic phonons can't show."]}, "run_times": {"this_property": ["Our DFT code, r²SCAN+rVV10 single point (12 atoms, 4×4×4 k-mesh): 12 s on 4 vCPUs (AMD EPYC).", "Our DFT code, r²SCAN+rVV10 single point, 27 runs: from 6 s (12 atoms, 4×4×4 k-mesh) to 22 s (24 atoms, 32 k-points) on 16 vCPUs (AMD EPYC), summing to 6.8 min.", "Our DFT code, r²SCAN DFPT permittivity and Born charges with their ground state (12 atoms, 45 k-points, further k-points of its own for the field's response): 16 s on 16 vCPUs (AMD EPYC).", "phonopy, phonon spectrum and thermal properties from given force constants (12 atoms): 3 s on 4 vCPUs (AMD EPYC).", "phonopy, phonon density of states from given force constants (12 atoms): 2 s on 4 vCPUs (AMD EPYC).", "Together these used 1.9 vCPU-hours."]}}